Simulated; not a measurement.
{"formula": "Y4HfCo5", "space_group": "P4/mmm", "property": "altermagnetism and spin splitting", "method": {"name": "r²SCAN", "program": "dft", "known_error": "Its classing of a given order agreed with a second analysis for all 137 antiferromagnets in our tests, so it is as sure as the calculated order and structure."}, "notes": ["The values leave out spin–orbit coupling.", "The remaining notes are on the crystal's structure and ground state.", "r²SCAN puts the magnetic metals Cr, Fe and Co too low in energy beside many of their compounds, so one that has been made can seem unstable, most of all where that element is among its competing phases.", "r²SCAN can give a metal moments that are too large, or that the real one lacks, and can choose the wrong order."], "values": {"is_altermagnet": false, "largest_spin_moment_within_a_sphere_μB": 1.42}, "structure": {"cell": {"a": 3.324, "c": 16.817}, "sites": [["Y", "2g", 0, 0, 0.1962], ["Y", "2g", 0, 0, 0.3986], ["Hf", "1a", 0, 0, 0], ["Co", "1d", 0.5, 0.5, 0.5], ["Co", "2h", 0.5, 0.5, 0.0835], ["Co", "2h", 0.5, 0.5, 0.2956]], "relaxed_in": "r²SCAN", "starting_structure": "a guess, made by putting other elements into a known structure and scaling its cell"}, "ground_state": {"method": "r²SCAN", "program": "dft", "energy_above_hull_meV_per_atom": 30, "magnetic_order": "antiferromagnetic"}, "notes_on_the_results": {"notes": ["In the calculated order, spins are opposed in all of the Co2–Co2 pairs at 2.81 Å and in none of the Co1–Co1 pairs at 3.32 Å. An element's sites are numbered as they come in the structure. The real crystal's pattern can be another.", "It isn't an altermagnet, since a translation takes one spin's atoms to the other's, which makes the two spins' bands the same at every k-point. None of the orders that were searched is one."]}}